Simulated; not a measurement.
{"formula": "SrAg3Al3", "space_group": "P2_1/m", "property": "Bader charges", "method": {"name": "r²SCAN, with Bader's analysis of the density", "program": "our DFT code", "known_error": "In our tests on over 100 crystals, our DFT code's and VASP's mean charges of an element differed by 0.01 e in the median, and by about 0.3 e at most, in perchlorates, where our DFT code's match a calculation with all the electrons."}, "notes": ["Sites are numbered by element in the order of the structure's list, and are given only where an element's atoms differ by 0.05 e or more.", "A Bader charge is not an oxidation state: in a salt it's usually smaller, and in an alloy it also counts how the atoms share the space.", "Our own script averages the atoms' charges, and gives any maximum of the density on a bond between two like atoms of a non-metal or metalloid to those atoms.", "Electrons between the atoms, as in an electride, count as an atom's unless the density has a maximum there."], "values": {"mean_charges_e": {"Sr": 1.36, "Ag": -0.98, "Al": 0.53}, "charges_of_unlike_sites_e": {"Ag1": -1.0, "Ag2": -0.61, "Ag3": -1.32, "Al1": 0.59, "Al2": 0.43, "Al3": 0.56}, "mean_basin_volumes_Å3": {"Sr": 20.3, "Ag": 25.9, "Al": 15.3}}, "structure": {"cell": {"a": 7.147, "b": 4.652, "c": 8.654, "beta": 90.94}, "sites": [["Sr", "2e", 0.0814, 0.25, 0.1683], ["Ag", "2e", 0.2739, 0.25, 0.8179], ["Ag", "2e", 0.6287, 0.25, 0.0021], ["Ag", "2e", 0.9058, 0.25, 0.53], ["Al", "2e", 0.285, 0.25, 0.5051], ["Al", "2e", 0.6027, 0.25, 0.3201], ["Al", "2e", 0.6078, 0.25, 0.6859]], "relaxed_in": "r²SCAN", "starting_structure": "a calculated one from the Alexandria database"}, "ground_state": {"method": "r²SCAN", "program": "our DFT code", "energy_above_hull_meV_per_atom": 108, "magnetic_order": "none"}, "run_times": {"this_property": ["Our DFT code, r²SCAN single point with Bader charges (14 atoms, 320 k-points): 29 s on 16 vCPUs (Intel Xeon)."]}}